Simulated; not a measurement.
{"film": "amorphous In–Ga–Zn oxide (In:Ga:Zn = 1:4:1)", "defect": "one H in an oxygen vacancy", "series": "Single H atoms in oxygen vacancies in amorphous In–Ga–Zn oxide (In:Ga:Zn = 1:4:1), from site to site", "method": "Plane-wave PAW DFT in our DFT code, at the one k-point (¼, ¼, ¼) and at the film's own fixed lattice. r²SCAN found the structures, with the middle of a smooth cutoff at 330 eV in the searches and then at 540 eV. HSE06, DD-PBE0 and HISS are single points at those structures, at 510 eV. DD-PBE0 has 1/ε∞ = 0.294 of exact exchange, by the film's calculated ε∞, and HISS is a double range-separated hybrid. An even number of electrons was relaxed without spin, and then tested for a lower magnetic state in r²SCAN, but in the hybrids only at saddles with a narrow gap. \"HSE06, relaxed\" is no single point, but has each structure converged again in HSE06. At each charge DFT relaxed starting structures about the site, and for a full shell that stayed there a learned potential proposed more. The lowest form at the site was taken, which needn't be the lowest in the cell. Where hops were searched, it then settled, step by step, into any lower minimum that it reaches with its electrons kept, either over less than 0.2 eV or, if that minimum is no hop away, by a way no higher than its lowest hop. Values are for the settled form unless they say otherwise. Only forms with the H on metal were searched, and a hydroxyl beside trapped electrons may lie lower. Further electrons count as the defect's if a metal within 4.2 Å of the H has a good share of them, so their trap may be a new bond beside it. Some starts at −1 moved metals or an O by 1 to 3 Å to make room for one, and how fast such a form arises is unknown. The learned potential followed up only the first round of those starts, and only where that gave a new or lower form. A formation energy has the Fermi level at the conduction edge, counts O from ½O₂ and H from ½H₂ at rest, and has Kumagai and Oba's correction for a charge's images. A level (q/q′) is the Fermi level at which those charges tie. Levels are counted from the same method's conduction edge in the perfect cell, with its atoms at rest, so a negative one is in the gap and a positive one in the band. That edge is at Γ, from a 2×2×2 mesh. Electrons that spread over more than a quarter of the atoms are the band's, and give no value. Atoms' shares and charges, lengths and harmonic wavenumbers are r²SCAN's. A free energy adds the ideal gas and three modes for each atom that comes or goes, and no other change in the film's vibrations or edges. To see whether the glass itself had relaxed, each full shell's form was undone, with any missing O put back in the best of up to 25 holes. A form one hop away wasn't, and may include such a gain. It's the end of one of the lowest few hops, and others may end lower. In, Ga and Zn count as bonded to O within 2.65, 2.35 and 2.5 Å, and to H within 2.45, 2.2 and 2.25. A bond to O is broken or made if it passes that by 0.15 Å on both sides. Coordinates are in Å from the O, the vacant site, the H or the middle of two H.", "film's_making": "The film is modelled by 8 cubic, periodic and stoichiometric cells of 174 atoms, with no surface and no hydrogen of their own. A learned potential cooled each from a melt, at 10 K/ps from 1,900 to 700 K, at no pressure. r²SCAN relaxed the cells to zero pressure, though a cube keeps a shear stress of about 1 GPa, and aged them: it put a vacancy (neutral, and +2) or a proton at each O, or a hydride beside each metal atom, relaxed, undid that and relaxed again, and kept any form that was over 0.04 eV lower with no O–O or metal–metal bond. A wider search can still find lower ones. A sputtered or ALD film isn't made so, and its structure may differ.", "known_errors": "At 34 sites r²SCAN's search was repeated with twice the effort and another seed. Of their 60 forms, 49 kept their energy within 0.05 eV. Seven came out lower, by up to 0.4 eV (about 30% of r²SCAN's gap), and four higher, by up to 0.75. Forms in five compositions were relaxed again in cells eight times as large, in r²SCAN at the lower cutoff and with no new search. Some bare vacancies then gave their electrons to the band, and fell by 0.4 to 1.5 eV (30% of r²SCAN's gap or more), so the small cell can hold forms that a film wouldn't. They were all three neutral ones whose filled level lay within 0.3 eV of the conduction edge, three of 13 from there to 0.7, and seven of nine at +1 within 0.6, but none of 13 deeper forms. With electrons kept at the defect, 39 levels moved by 0.05 eV (root mean square; 4% of that gap), and 81 formation energies by 0.06, but 20 others, in which more than five atoms move over 0.5 Å, by 0.18 (15%). At the same structures, 16 r²SCAN levels differed in VASP by 0.04 eV, and 40 formation energies by 0.07 (root mean squares; 3 and 5% of the gap). From each method's conduction edge, 29 levels lay on average 0.57 eV higher in r²SCAN than in the RPA with G₀W₀'s edge, and 0.40 higher in HSE06 (19 and 14% of G₀W₀'s gap). DD-PBE0's and HISS's differed from the RPA's by 2 and 5% of it (root mean squares), though their gaps are 17% wider. Those tests were made before starts that rearrange the film were added at −1. With about twice the starts, that form's energy then stayed within 0.05 eV at 11 of 16 sites, fell at two, by up to 0.7 eV (about half of r²SCAN's gap), and rose at three, by up to 0.5. In cells eight times as large, 20 forms with two electrons trapped beside one H were relaxed again too. Five of the nine whose filled level lay over r²SCAN's conduction edge or within 0.3 eV of it gave them to the band, but none of 11 deeper ones. With their electrons kept, their levels moved by 0.05 eV (root mean square; 3% of r²SCAN's gap). ", "lab_check": "We found no measured thermodynamic level or formation energy of this defect in an amorphous film, so those and their trends with composition are unchecked. In crystalline ZnO, r²SCAN makes H on an O site a shallow donor, as is observed. Five of hydrogen's harmonic wavenumbers in crystalline ZnO and In₂O₃ were 5.3% from measured ones in r²SCAN (root mean square, with the stretches' anharmonicity taken out), which just misses our bar of 5%. This defect's two were 8% low and 5% high. HSE06's gap of amorphous InGaZnO₄ is 21% under measured ones, and DD-PBE0's and HISS's are 8 to 9% over.", "cell": {"atoms": "In12 Ga48 Zn12 O102", "side_Å": 12.89, "film's_density_g/cm³": 5.53}, "site": "cell 7, site 161 (InGaZn2), an O that was chosen at random, apart from its cell's others", "that_O_in_the_perfect_film": {"its_metals_(and_how_many_O_each_has)": "Zn at 1.96 Å (4 O), Zn at 1.98 Å (5 O), Ga at 2.02 Å (6 O), In at 2.17 Å (6 O)", "Bader_charge_e": -1.29, "electron's_potential_energy_over_the_mean_at_O_eV": 0.05, "atoms_within_3.5_Å_xyz": "O 0.00 0.00 0.00; Zn 0.76 1.60 0.83; Zn -1.60 0.97 -0.66; Ga -0.80 -1.31 1.31; In 1.32 -1.45 -0.92; O 0.93 -2.13 1.14; O -2.46 -0.19 0.80; O -1.54 0.23 -2.50; O -1.75 -2.44 -0.06; O -0.33 3.02 0.00; O 0.81 1.27 2.69; O 3.03 -0.19 -1.03; O 1.27 1.96 -2.33; O -1.36 -0.46 3.04; O 2.54 2.23 0.32"}, "cell's_gap_eV": {"r²SCAN": 1.79, "HSE06": 2.99, "DD-PBE0": 4.14, "HISS": 3.94, "HSE06, relaxed": 3.04}, "calculated_static_permittivity_in_the_correction": 11.9, "charges": [{"charge": "+1", "starting_structures": "28", "hydrogen_is": "H on metal", "hydrogen": [{"nearest_O_Å": 2.613, "its_metals": "Zn at 1.71 Å (3 O), Zn at 1.79 Å (4 O), In at 2.32 Å (5 O)", "Bader_charge_e": -0.47}], "from_the_chosen_site_Å": 0.61, "film's_change": {"furthest_move": "Zn by 1.59 Å", "move_over_0.5_Å": "2 Zn and 2 O", "bonds_broken": "1 In–O, 1 Ga–O and 2 Zn–O", "bonds_made": "1 In–O and 3 Zn–O"}, "atoms_within_3.5_Å_xyz": "H 0.00 0.00 0.00; Zn 0.50 1.06 1.24; Zn -1.66 0.57 -0.33; In 1.22 -1.87 -0.62; O 0.65 -2.13 1.36; O -0.52 2.56 0.37; O -1.64 -0.33 -2.09; O -2.37 -0.67 1.06; O 1.14 1.54 -1.98; O 2.28 1.73 0.72; Ga -1.07 -1.99 2.07; Ga 2.69 1.13 -1.03; O 2.97 -0.64 -0.68; O 0.46 0.61 3.09; Ga 0.23 2.99 -1.29; In -0.07 0.25 -3.27; O 1.22 -1.40 -2.72", "H's_wavenumbers_cm⁻¹": [1289, 1066, 748], "formation_energy_eV": {"r²SCAN": 3.4, "HSE06": 3.49, "DD-PBE0": 4.05, "HISS": 4.17, "HSE06, relaxed": 3.5}, "of_which_the_images'_correction_in_r²SCAN_eV": 0.13, "to_add_for_a_free_energy_eV": {"for its H, against 0.05 bar of H₂": {"100 °C": 0.31}, "note": "Those two gases can't be in equilibrium together. In H₂, water sets a far lower potential for O, which wasn't calculated."}}, {"charge": "0", "starting_structures": "12, of which 6 gave electrons to the conduction band", "hydrogen_is": "H on metal", "hydrogen": [{"nearest_O_Å": 2.663, "its_metals": "Zn at 1.69 Å (3 O), Zn at 1.78 Å (4 O), In at 2.42 Å (4 O)", "Bader_charge_e": -0.45}], "trapped_electrons": {"of_the_highest_filled_level": "In with 4 O has 28% (and gains 0.52 e)"}, "from_the_chosen_site_Å": 0.47, "film's_change": {"furthest_move": "Zn by 1.62 Å", "move_over_0.5_Å": "2 Zn, 4 O and 2 Ga", "bonds_broken": "3 In–O, 4 Ga–O and 3 Zn–O", "bonds_made": "3 Ga–O and 3 Zn–O"}, "trapped_electrons'_Kohn–Sham_level_eV": {"r²SCAN": -0.04, "HSE06": -0.57, "DD-PBE0": -1.52, "HISS": -1.05, "HSE06, relaxed": -0.74}, "formation_energy_eV": {"r²SCAN": 4.5, "HSE06": 4.35, "DD-PBE0": 4.45, "HISS": 4.69, "HSE06, relaxed": 4.33}}, {"charge": "−1", "starting_structures": "112, of which 49 gave electrons to the conduction band, 4 went to another place or bonding and 9 trapped their charge elsewhere in the film", "hydrogen_is": "H on metal", "hydrogen": [{"nearest_O_Å": 2.597, "its_metals": "Zn at 1.65 Å (3 O), Zn at 1.66 Å (3 O)", "Bader_charge_e": -0.46}], "trapped_electrons": {"of_the_highest_filled_level": "In with 4 O has 17% (and gains 0.67 e), Ga with 3 O has 17% (and gains 0.58 e)", "closest_of_those_metals": "In–Ga at 2.74 Å, against 3.09 in the perfect film"}, "from_the_chosen_site_Å": 0.87, "film's_change": {"furthest_move": "O by 1.69 Å", "move_over_0.5_Å": "4 O, 2 Ga and 1 Zn", "bonds_broken": "2 In–O and 5 Ga–O", "bonds_made": "1 In–O, 2 Ga–O and 1 Zn–O"}, "atoms_within_3.5_Å_xyz": "H 0.00 0.00 0.00; Zn -1.62 0.13 -0.28; Zn 0.59 1.03 1.17; O -0.27 2.56 0.37; In 1.06 -2.35 -0.38; O 1.24 1.25 -2.02; O -1.57 -0.74 -2.04; O -2.33 -1.07 1.09; O 2.47 1.33 0.68; Ga -0.20 -2.13 2.04; Ga 0.37 2.73 -1.35; Ga 2.78 0.76 -1.07; O 0.60 0.58 2.97; In 0.01 -0.15 -3.23; O 2.97 -1.08 -0.97; O -2.83 1.47 -0.90; O 1.19 -1.81 -2.58", "H's_wavenumbers_cm⁻¹": [1589, 1143, 655], "trapped_electrons'_Kohn–Sham_level_eV": {"r²SCAN": -1.08, "HSE06": -1.83, "DD-PBE0": -2.85, "HISS": -2.47, "HSE06, relaxed": -1.85}, "formation_energy_eV": {"r²SCAN": 4.28, "HSE06": 3.82, "DD-PBE0": 3.38, "HISS": 3.58, "HSE06, relaxed": 3.79}, "of_which_the_images'_correction_in_r²SCAN_eV": 0.09, "to_add_for_a_free_energy_eV": {"note": "Those two gases can't be in equilibrium together. In H₂, water sets a far lower potential for O, which wasn't calculated."}}], "level_(+1/−1)_from_the_conduction_edge_eV": {"r²SCAN": 0.44, "HSE06": 0.17, "DD-PBE0": -0.33, "HISS": -0.3, "HSE06, relaxed": 0.15}, "stable_charge_at_the_conduction_edge,_before_any_hop": {"r²SCAN": "+1", "HSE06": "+1", "DD-PBE0": "−1", "HISS": "−1", "HSE06, relaxed": "+1"}, "those_methods_agree_on_it": false, "formation_energy_of_this_site's_vacancy_with_no_H,_before_any_settling_elsewhere,_by_charge_eV": {"+2": {"r²SCAN": 3.85, "HSE06": 4.17, "DD-PBE0": 5.26, "HISS": 5.44, "HSE06, relaxed": 4.22}, "0": {"r²SCAN": 4.0, "HSE06": 3.82, "DD-PBE0": 3.93, "HISS": 4.32, "HSE06, relaxed": 3.8}}, "energy_of_filling_it_from_H₂,_for_each_H,_with_electrons_at_the_conduction_edge_eV": {"from charge 0 to +1": {"r²SCAN": -0.6, "HSE06": -0.33, "DD-PBE0": 0.11, "HISS": -0.15, "HSE06, relaxed": -0.31}, "from charge +2 to +1": {"r²SCAN": -0.45, "HSE06": -0.68, "DD-PBE0": -1.21, "HISS": -1.27, "HSE06, relaxed": -0.72}}, "notes": ["At charge 0, in r²SCAN and HSE06, the highest filled level lies over the conduction edge or within 0.6 eV of it, so in a larger cell the band may take its electrons."], "note_on_the_runs": "A run of rough relaxations has up to four, with the time of all and the steps of the longest.", "run_times": ["rough r²SCAN relaxations of a search, in our DFT code, 12 runs (174 atoms): 101 to 307 s each on 8 vCPUs (AMD EPYC).", "relaxations with a learned potential, and not DFT, 2 runs (174 atoms): 3 to 12 s each on one shared H100.", "rough r²SCAN relaxations of a search, in our DFT code, 69 runs (174 atoms): 96 to 2,500 s each on 4 vCPUs (AMD EPYC, AMD EPYC 9755, Intel Xeon).", "r²SCAN relaxation and single point, in our DFT code, 5 runs (174 atoms): 182 to 430 s each on 8 vCPUs (AMD EPYC, AMD EPYC 9755, Intel Xeon).", "single points in HSE06, DD-PBE0, HISS, with the search for lower states, in our DFT code, 4 runs (174 atoms): 40 to 79 s each on one H100.", "HSE06 relaxation and single point, in our DFT code, 4 runs (174 atoms): 26 to 42 s each on one H100.", "r²SCAN force constants by finite differences, in our DFT code, 3 runs (174 atoms): 431 to 607 s each on 8 vCPUs (AMD EPYC 9755, Intel Xeon).", "the molecule O₂ in each method, in our DFT code (2 atoms): 68 s on one H200.", "the molecule H₂ in each method, in our DFT code (2 atoms): 68 s on one H200.", "rough r²SCAN relaxations of a search, in our DFT code (174 atoms): 8 s on one H200.", "r²SCAN relaxation and single point, in our DFT code (174 atoms): 13 s on one H200.", "single points in HSE06, DD-PBE0, HISS, with the search for lower states, in our DFT code (174 atoms): 37 s on one H200.", "HSE06 relaxation and single point, in our DFT code (174 atoms): 23 s on one H200.", "single points in r²SCAN, HSE06, DD-PBE0, HISS, with the search for lower states, in our DFT code (174 atoms): 114 s on one H200.", "single points in HSE06, with the search for lower states, in our DFT code (174 atoms): 35 s on one H200."]}